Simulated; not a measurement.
{"formula": "Cr3V(PO4)6", "space_group": "P1", "property": "magnetic ordering temperature, exchange couplings and magnons", "method": {"name": "r²SCAN+U (U = 1 eV on Cr and 1 eV on V) fit to collinear orders' energies, with a classical Monte Carlo", "program": "The DFT code and UppASD 6.0.2", "known_error": "On oxides and fluorides with a U it was mostly too low, and came within a quarter of the measured ordering temperature for 7 of 9 in our first test but only 1 of 11 in a second, where it gave 0.1 to 2 times the measured one, and it was far too high for a ferromagnetic iodide."}, "notes": ["The couplings are from the energies of collinear orders, with the relaxed crystal held. 27 runs were made, in cells of up to 68 atoms. The k-meshes have 24 to 48 points.", "The Curie–Weiss temperature is much rougher than an ordering temperature, and can have the wrong sign where couplings compete.", "A coupling's neighbours are the number of such pairs that an atom of its first site has, on average.", "With a U the couplings and magnons may still be too strong. Classical spins order too low, which can hide that in the temperature.", "An element's sites are numbered as they come in the structure.", "The remaining notes are on the crystal's structure and ground state.", "r²SCAN+U can choose the wrong magnetic order, or give one to a crystal that really has none.", "With a U, an order of the d orbitals can distort a crystal far more than it really does."], "caution": "Some of these results are doubtful; see the notes after them.", "structure": {"cell": {"a": 8.207, "b": 8.228, "c": 8.561, "alpha": 61.3, "beta": 89.78, "gamma": 60.1}, "sites": [["Cr", "1a", 0, 0, 0], ["Cr", "1a", 0.2204, 0.5629, 0.6509], ["Cr", "1a", 0.717, 0.5733, 0.1379], ["V", "1a", 0.4931, 0.0106, 0.4843], ["P", "1a", 0.1074, 0.5078, 0.3139], ["P", "1a", 0.328, 0.7803, 0.8225], ["P", "1a", 0.3857, 0.7873, 0.3171], ["P", "1a", 0.6048, 0.0683, 0.8219], ["P", "1a", 0.8279, 0.0641, 0.3177], ["P", "1a", 0.8888, 0.5069, 0.8222], ["O", "1a", 0.09, 0.4586, 0.7913], ["O", "1a", 0.1205, 0.6832, 0.1479], ["O", "1a", 0.1675, 0.483, 0.4955], ["O", "1a", 0.1765, 0.9514, 0.8623], ["O", "1a", 0.1881, 0.9675, 0.1628], ["O", "1a", 0.2576, 0.6475, 0.8074], ["O", "1a", 0.2588, 0.2816, 0.3364], ["O", "1a", 0.3527, 0.9137, 0.6347], ["O", "1a", 0.3547, 0.6605, 0.5054], ["O", "1a", 0.4541, 0.287, 0.8086], ["O", "1a", 0.4604, 0.9155, 0.3409], ["O", "1a", 0.5279, 0.6113, 0.9755], ["O", "1a", 0.5399, 0.6128, 0.2867], ["O", "1a", 0.5439, 0.0897, 0.6403], ["O", "1a", 0.5941, 0.8868, 0.9871], ["O", "1a", 0.6234, 0.1157, 0.34], ["O", "1a", 0.7262, 0.7222, 0.6412], ["O", "1a", 0.8069, 0.0298, 0.8454], ["O", "1a", 0.8366, 0.2613, 0.2746], ["O", "1a", 0.8431, 0.024, 0.1593], ["O", "1a", 0.875, 0.3159, 0.8546], ["O", "1a", 0.8851, 0.5372, 0.9836], ["O", "1a", 0.9021, 0.5493, 0.2887], ["O", "1a", 0.9845, 0.8568, 0.5025]], "relaxed_in": "r²SCAN+U (U = 1 eV on Cr and 1 eV on V)", "starting_structure": "a calculated one from the Materials Project"}, "values": {"curie_temperature_K": 119, "mean_field_temperature_K": 179, "curie_weiss_temperature_K": 161, "model_keeps_the_order": true, "magnon_bandwidth_meV": 115, "spin_wave_stiffness_meV_Å2": 218, "exchange_stiffness_pJ_per_m": 1.0, "mean_spins_with_what_they_induce_μB": {"Cr2": 1.4, "Cr1": 1.8, "Cr3": 1.8}, "chief_couplings": [{"pair": "Cr2–Cr1", "distance_Å": 4.65, "neighbours": 1, "J_meV": 16.6}, {"pair": "Cr2–Cr1", "distance_Å": 5.35, "neighbours": 1, "J_meV": 11.1}, {"pair": "Cr2–Cr1", "distance_Å": 5.35, "neighbours": 1, "J_meV": 6.0}, {"pair": "Cr2–Cr1", "distance_Å": 5.38, "neighbours": 1, "J_meV": 3.2}, {"pair": "Cr1–Cr3", "distance_Å": 4.82, "neighbours": 1, "J_meV": 6.4}, {"pair": "Cr1–Cr3", "distance_Å": 4.84, "neighbours": 1, "J_meV": 2.1}, {"pair": "Cr1–Cr3", "distance_Å": 4.88, "neighbours": 1, "J_meV": 4.3}, {"pair": "Cr2–Cr3", "distance_Å": 5.86, "neighbours": 1, "J_meV": 3.2}, {"pair": "Cr2–Cr3", "distance_Å": 5.9, "neighbours": 1, "J_meV": 5.5}, {"pair": "Cr2–Cr3", "distance_Å": 5.9, "neighbours": 1, "J_meV": 2.7}, {"pair": "Cr2–Cr3", "distance_Å": 5.98, "neighbours": 1, "J_meV": 3.4}, {"pair": "Cr2–Cr3", "distance_Å": 5.98, "neighbours": 1, "J_meV": 1.9}]}, "ground_state": {"method": "r²SCAN+U", "program": "dft", "energy_above_hull_meV_per_atom": 61, "magnetic_order": "ferromagnetic"}, "notes_on_the_results": {"notes": ["They are fitted to E = −Σ J e·e over pairs of unit vectors, so a positive J favours parallel spins. There are 16 couplings, out to 8.2 Å, which take in those of longer bonds. Of the couplings, 4 are too small to tell from none, and taken as none. The fit has no separate term for one bond within that reach, at 8.21 Å, so its coupling is either missing or taken in by others. The fit misses the energies by 0.68 meV per spin, where those energies span 37 meV per spin. So large a misfit could hide weak couplings that matter, so the results are rough.", "All of one atom's couplings add up to: Cr2 +53.6, Cr1 +49.7, Cr3 +29.5 meV.", "In the model this order is stable against every small turn, so no spiral, canting or other order lies lower.", "The magnons are from linear spin-wave theory without anisotropy. Their stiffness is the geometric mean of three principal values that run from 150 to 280 meV Å².", "With the same couplings, quantum spins that all had one S would have mean-field and Curie–Weiss temperatures (S + 1)/S times as large as these classical ones. But the model's moments differ in size, and if the real spins do too, no such factor holds.", "The remaining notes are on the crystal's structure and ground state.", "The crystal's relaxation began in space group R3 with 34 atoms in the primitive cell, and didn't keep that symmetry.", "In our tests on oxides of tetravalent or pentavalent Cr, so narrow a gap in r²SCAN with a U was typically a quarter of HSE06's. So it may be several times too narrow, though the only one that we could set against measurement was too wide."]}, "run_times": {"this_property": ["r²SCAN+U single point, 27 runs (spin-polarised): from 39 s (34 atoms, 48 k-points) to 1.9 min (68 atoms, 24 k-points) on 16 vCPUs (AMD EPYC), summing to 35 min.", "UppASD, classical Heisenberg Monte Carlo temperature scan with the model's ground state and spin waves (3 spins and 12 couplings per cell, supercells of some thousands of spins): 17 s on 16 vCPUs (Intel Xeon).", "Together these used 9.3 vCPU-hours."]}}